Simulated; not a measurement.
{"formula": "C4H6N8S2", "space_group": "P2_1/c", "property": "point defect", "of": {"defect": "O on N's site", "site": ["N", "4e", 0.0691, 0.7152, 0.494]}, "method": {"name": "HSE06 supercell at one k-point, with the atoms held where r²SCAN+rVV10 left them after a search in PBEsol, and corrected for its size", "program": "VASP 6.6.1, with our DFT code for the band gap and the permittivities, and pydefect 0.10.1 for the correction"}, "notes": ["Only the nearest neighbours are listed, so longer bonds may be left out.", "The remaining notes are on the crystal's structure and ground state.", "In a crystal of molecules, the gap in r²SCAN+rVV10 was typically 35 to 45% narrower than by G₀W₀ in our tests."], "caution": "Some of these results are doubtful; see the notes after them.", "structure": {"cell": {"a": 6.236, "b": 8.211, "c": 17.214, "beta": 99.94}, "sites": [["C", "4e", 0.07, 0.1833, 0.3277], ["C", "4e", 0.1444, 0.2085, 0.0291], ["C", "4e", 0.3225, 0.6194, 0.1656], ["C", "4e", 0.3964, 0.066, 0.1387], ["H", "4e", 0.2846, 0.6222, 0.1014], ["H", "4e", 0.3669, 0.0138, 0.1939], ["H", "4e", 0.3371, 0.4939, 0.1867], ["H", "4e", 0.4703, 0.5238, 0.6048], ["H", "4e", 0.4708, 0.6869, 0.1872], ["H", "4e", 0.4957, 0.671, 0.3499], ["N", "4e", 0.0027, 0.5654, 0.3876], ["N", "4e", 0.0097, 0.1541, 0.7306], ["N", "4e", 0.0691, 0.7152, 0.494], ["N", "4e", 0.146, 0.699, 0.1955], ["N", "4e", 0.1536, 0.6257, 0.4405], ["N", "4e", 0.1696, 0.225, 0.7815], ["N", "4e", 0.1806, 0.6995, 0.7569], ["N", "4e", 0.188, 0.117, 0.0947], ["S", "4e", 0.1821, 0.0514, 0.4037], ["S", "4e", 0.3509, 0.2102, 0.4842]], "relaxed_in": "r²SCAN+rVV10", "starting_structure": "a measured one from the Crystallography Open Database"}, "values": {"host_band_gap_eV": 4.56, "stable_charges": [1, 0, -1], "transition_levels": [{"charges": "+1/0", "above_valence_band_eV": 0.93, "below_conduction_band_eV": 3.63}, {"charges": "0/-1", "above_valence_band_eV": 2.93, "below_conduction_band_eV": 1.63}]}, "ground_state": {"method": "r²SCAN+rVV10", "program": "our DFT code", "energy_above_hull_meV_per_atom": 337, "magnetic_order": "none"}, "notes_on_the_results": {"notes": ["Charges from +1 to −1 were calculated, in a supercell of 160 atoms whose images lie 10.3 Å apart. There, at one mean-value k-point, away from Γ, VASP relaxed 14 defect structures with PBEsol, and then, with r²SCAN+rVV10, the best at each charge that the defect held. A relaxation stops, often at its first step in the second functional, once it is predicted to gain under 4 meV more in the first or 8 meV in the second, and that gain is counted. One that runs out of steps may have up to 50 meV left. The size correction (after Kumagai and Oba) uses a static permittivity of 3.2 to 4.1 by axis. Of three sites it is on the one that is lowest at a charge of +1, by 0.84 and 0.85 eV in PBEsol. Its other charges were started only there, and on another site its levels may differ. Of the eight sites that N has, only three were calculated.", "VASP then ran HSE06 on three of the defect's structures and on the perfect cell, with the atoms held. Those are the states that were stable in r²SCAN or might become so, and the hybrid hasn't tested any other charge. The valence-band top is the perfect cell's highest level, moved by r²SCAN's step from its k-point to the true top, and the gap of 4.6 eV is HSE06's by our DFT code.", "As the Fermi level rises through the gap, the defect's charge goes from +1 to 0, then −1. (+1/0) lies 0.93 eV above the valence-band top and 3.63 eV below the conduction-band bottom. (0/−1) lies 2.93 eV above the valence-band top and 1.63 eV below the conduction-band bottom.", "Counting from the valence-band top, the study from r²SCAN+rVV10's energies, in the same gap, has (+1/0) at 0.81 eV; (0/−1) at 2.94 eV.", "At a charge of +1, it has 1 C at 1.16 Å, where N had 1 C at 1.32 Å and 1 N at 1.35 Å (of which 1 N is now 2.76 Å away), and lies 0.5 Å off the site, and 2 N atoms have moved 1.2 to 1.3 Å off their sites. At a charge of 0, with one unpaired electron and 60% of the atoms' spin on one S, it has 1 C at 1.19 Å, where N had 1 C at 1.32 Å and 1 N at 1.35 Å (of which 1 N is now 2.76 Å away), and lies 0.4 Å off the site, and 2 N atoms have moved 1.1 to 1.2 Å off their sites. At a charge of −1, it has 1 C at 1.24 Å, where N had 1 C at 1.32 Å and 1 N at 1.35 Å (of which 1 N is now 2.73 Å away), and lies 0.7 Å off the site, and 3 N atoms have moved 0.7 to 0.9 Å off their sites.", "At a charge of +1, HSE06 leaves a force of 1.0 eV/Å, net of any in the perfect cell, on an atom, so that state might gain up to some tenths of an eV by relaxing.", "HSE06 often makes so wide a gap too narrow, by a few tenths of an eV or, in the widest, by over 2 eV, so levels may lie further from one edge or both than is given, and one just inside the true gap may be missed.", "The remaining notes are on the crystal's structure and ground state.", "Its volume ends 7% smaller and its cell's c ends 7% shorter than in the measured structure from which it began. The calculation leaves out thermal and zero-point expansion."], "on_the_method": {"known_error": "Twenty donors' levels were 0.13 eV from measured ones on average, but the eight deeper than 0.1 eV were 0.3 off and the worst 1.2."}}, "run_times": {"this_property": ["Our DFT code, r²SCAN single point, 2 runs (80 atoms): 14 s (12 k-points) and 18 s (48 k-points) on 16 vCPUs (Intel Xeon).", "Our DFT code, r²SCAN single point with band energies, 3 runs (80 atoms): from 14 s (12 k-points, bands at 13 k-points) to 39 s (12 k-points, bands at 57 k-points) on 16 vCPUs (Intel Xeon), summing to 77 s.", "Our DFT code, HSE06 single point with band energies (80 atoms, 9 k-points, bands at 1 k-point): 3.0 min on 32 vCPUs (Intel Xeon).", "Our DFT code, r²SCAN DFPT Γ-point phonons, permittivity and Born charges with their ground state (80 atoms, 12 k-points, further k-points of its own for the field's response): 11 min on 16 vCPUs (Intel Xeon).", "pydefect, finite-size charge corrections, 17 runs: 2 to 4 s each on 4 vCPUs, summing to 47 s.", "Its runs, timed or not, include those on the perfect crystal, and the semilocal search for the defect's structures."]}}